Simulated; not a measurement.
{"formula": "NH4V(NH3)O(PO4)", "space_group": "P2_1", "property": "band gap and magnetic moments under pressure", "method": {"name": "r²SCAN+U+rVV10 (U = 1 eV on V), from cells of slightly less and more volume with the shape and atoms relaxed, at 0 K", "program": "dft", "known_error": "In our tests of r²SCAN on nine mostly stiff crystals without moments, the gap's dE/d ln V was on average 1.0 eV from the measured one and its dE/dP 7 meV per GPa, though a soft crystal's error per GPa can be many times that, and those tests say nothing of a magnet's slopes."}, "notes": ["Its molecules, chains or layers are only weakly bound to one another, so the modulus, and any slope per GPa, is rough.", "The remaining notes are on the crystal's structure and ground state.", "r²SCAN+U+rVV10 can choose the wrong magnetic order, or give one to a crystal that really has none.", "A U can give moments to a compound with one d electron that really has none, as it does the metal SrVO₃, and VO₂, whose ions really pair."], "caution": "Some of these results are doubtful; see the notes after them.", "values": {"gap_slope_with_pressure_meV_per_GPa": 16.3, "gap_slope_with_log_volume_eV": -0.74, "least_direct_gap_slope_with_log_volume_eV": -0.6, "log_moment_slope_with_log_volume": 0.05, "hydrostatic_bulk_modulus_GPa": 45.7}, "structure": {"cell": {"a": 6.727, "b": 4.869, "c": 8.317, "beta": 90.2}, "sites": [["V", "2a", 0.1472, 0, 0.3364], ["P", "2a", 0.1293, 0.9547, 0.7242], ["O", "2a", 0.0323, 0.2818, 0.1894], ["O", "2a", 0.0782, 0.2606, 0.7258], ["O", "2a", 0.1215, 0.8321, 0.5499], ["O", "2a", 0.3283, 0.8575, 0.245], ["O", "2a", 0.3334, 0.9151, 0.7991], ["N", "2a", 0.3351, 0.3103, 0.4396], ["N", "2a", 0.3333, 0.4347, 0.9837], ["H", "2a", 0.2052, 0.4074, 0.0502], ["H", "2a", 0.2607, 0.4808, 0.4775], ["H", "2a", 0.3243, 0.6134, 0.9163], ["H", "2a", 0.3479, 0.2727, 0.9058], ["H", "2a", 0.437, 0.3674, 0.3546], ["H", "2a", 0.4135, 0.2435, 0.537], ["H", "2a", 0.4523, 0.4432, 0.0611]], "relaxed_in": "r²SCAN+U+rVV10 (U = 1 eV on V)", "starting_structure": "a calculated one from the Materials Project"}, "ground_state": {"method": "r²SCAN+U+rVV10", "program": "dft", "energy_above_hull_meV_per_atom": 0, "band_gap_eV": 2.54, "magnetic_order": "ferromagnetic", "kind_of_order_is_decided_in_this_method": false}, "notes_on_the_results": {"notes": ["With 2% less and more volume (steps of 0.02 in ln V), and the shape and atoms relaxed, in the same magnetic order, the pressure changes by +0.97 and −0.85 GPa, which is a bulk modulus of 45.7 GPa. Each 1% of volume changes a by 0.30%, b by 0.24% and c by 0.46%, and the angles too.", "The r²SCAN+U+rVV10 gap changes by +15 meV when squeezed and by −15 meV when stretched, so dE/d ln V is −0.74 eV and dE/dP is 16.3 meV per GPa.", "The least direct gap changes by +12 meV when squeezed and by −12 meV when stretched, so its dE/d ln V is −0.60 eV and its dE/dP is 13.2 meV per GPa.", "The integral of the spin density's size, which is 0.08 μB per atom, changes by −0.12% when squeezed and by +0.10% when stretched, so d ln m/d ln V is 0.05. The net moment doesn't change.", "A slope of under 1 eV in the volume is within the method's error, so even its sign is unsure.", "The remaining notes are on the crystal's structure and ground state.", "The magnetic order is undecided, since the lowest states are too close to rank with confidence."]}, "run_times": {"this_property": ["r²SCAN+U+rVV10 relaxation in a fixed cell, 9 runs (32 atoms, 144 k-points, spin-polarised): from 39 s (1 step) to 1.8 min (6 steps) on 16 vCPUs, summing to 11 min.", "r²SCAN+U+rVV10 single point with band energies, 3 runs (32 atoms, 144 k-points, spin-polarised): from 35 s (bands at 64 k-points) to 46 s (bands at 63 k-points) on 16 vCPUs (AMD EPYC), summing to 2.1 min.", "Together these used 3.5 vCPU-hours."]}}